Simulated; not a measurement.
{"formula": "Th2AmAs3", "space_group": "Immm", "property": "plasma frequency and Fermi velocity", "method": {"name": "r²SCAN+rVV10", "program": "The DFT code and BoltzTraP2 26.3.1", "known_error": "In our tests on 28 metals, its plasma frequencies missed the measured ones by 13% in the median and were mostly too high, most of all in the magnets Fe and FeSn, at 1.7 and 2.6 times the measured."}, "notes": ["BoltzTraP2 interpolated the bands from 306 irreducible k-points. The sums over the Fermi surface are at 300 K, without spin–orbit coupling. The plasma frequency is Drude's, unscreened. All electrons are taken to have one mean free path λ, which isn't calculated. Correlations that make electrons heavier are left out.", "In reality an actinide's 5f bands are much changed by spin–orbit coupling and by correlation, which are left out, so these figures are only a rough guide wherever those bands reach the Fermi level.", "These are the figures of the magnetic order that is given, and can change much with that order.", "The remaining notes are on the crystal's structure and ground state.", "Nearly all the compounds of Am from which the hull is built are copies of like elements' compounds, so a missing competing phase is likelier than usual.", "A partly filled 5f shell has several states in r²SCAN, and a calculation can end in one that is up to 0.1 eV per atom above the lowest, with another gap and another ranking of the magnetic orders. In our tests, r²SCAN's volumes for metals with moments on americium ran from 4 to 15% too large. In our tests against measurement, r²SCAN bound trivalent americium too weakly, by about 0.8 eV for each Am atom, and tetravalent by 0.4. So it can make americium divalent where it really isn't.", "The ground state's moments on americium are the spins alone, without the orbital moments that spin–orbit coupling brings. In trivalent americium, the usual kind, the orbital moment cancels the spin, so americium may really have no moment.", "DFT can miss strong correlation in the 5f bands of americium, so the real states at the Fermi level may be quite different.", "r²SCAN+rVV10 can give a metal moments that are too large, or that the real one lacks, and can choose the wrong order."], "structure": {"cell": {"a": 4.246, "b": 5.993, "c": 12.712}, "sites": [["Th", "4i", 0, 0, 0.334], ["Am", "2a", 0, 0, 0], ["As", "2d", 0.5, 0, 0.5], ["As", "4j", 0.5, 0, 0.1679]], "relaxed_in": "r²SCAN+rVV10", "starting_structure": "a guess, made by putting other elements into another crystal's structure, with its cell estimated from like compounds, by learned potentials and a fit to DFT's volumes"}, "values": {"plasma_frequency_eV": 2.77, "rms_fermi_velocity_1e5_m_per_s": 4.4, "resistivity_times_mean_free_path_1e-16_ohm_m2": 29.9, "lowest_plasma_frequency_eV": 2.09, "highest_plasma_frequency_eV": 3.32, "resistivity_times_mean_free_path_along_best_axis_1e-16_ohm_m2": 22.9, "resistivity_times_mean_free_path_along_worst_axis_1e-16_ohm_m2": 45.3}, "ground_state": {"method": "r²SCAN+rVV10", "program": "dft", "energy_above_hull_meV_per_atom": 0, "magnetic_order": "antiferromagnetic"}, "notes_on_the_results": {"notes": ["The plasma frequency is 3.32 eV along b, 2.75 along a and 2.09 along c, with a root mean square of 2.77. On their own k-mesh, these sums have 0.41 states per eV and atom at the Fermi level.", "The resistivity times λ is 22.9 × 10⁻¹⁶ Ω m² along b, 28.9 along a and 45.3 along c, with a harmonic mean of 29.9.", "The remaining notes are on the crystal's structure and ground state.", "Spin–orbit coupling takes the ground state's density of states at the Fermi level from 0.39 to 0.47 per eV per atom."]}, "run_times": {"this_property": ["r²SCAN+rVV10 single point with band energies, 5 runs (12 atoms, 270 k-points, spin-polarised): from 33 s (bands at 130 k-points) to 6.0 min (bands at 320 k-points) on 16 vCPUs, summing to 9.1 min.", "BoltzTraP2, band interpolation and Boltzmann transport, 3 runs (12 atoms, 16 bands): from 6 s (130 irreducible k-points) to 9 s (306 irreducible k-points) on 4 vCPUs (AMD EPYC), summing to 23 s.", "Together these used 2.5 vCPU-hours."]}}